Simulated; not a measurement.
{"formula": "La4Au5Ge2", "space_group": "P2/m", "property": "optical response and colour of a metal", "method": {"name": "r²SCAN", "program": "dft", "known_error": "In our tests on 21 metals, its reflectance near 633 nm missed the measured one by 4 percentage points in the median, but by 19 to 28 in copper, TiN and AuAl₂, and in an earlier test by 38 in VN."}, "notes": ["The spectrum is that of independent particles, without local fields or spin–orbit coupling. The free electrons' damping isn't calculated, but taken as 0.1 eV. The transitions between bands are smeared by 0.1 eV, and their lifetimes, which would smooth peaks and dips, are left out.", "A reflectance is a flat surface's at normal incidence, and the colour is that of its mirror reflection in daylight. They and ε are means over polarisations. The film is free-standing and has that mean ε, and the sunlight is AM1.5G. The sphere is far smaller than the wavelength, and a value for a range is a mean over photon energy.", "r²SCAN puts the filled d bands of Au too high, so any transitions from them begin too low, in a true metal by some tenths of an eV. r²SCAN misplaces the f levels of La, so the transitions from or to them are unreliable.", "The lowest plasmon is taken as the first energy at which ε₁ rises through zero with an ε₂ under 2, or under 5 if that zero is sharp. The strongest peak of energy loss can lie far higher. Over 8 eV ε₁ often grazes zero, so the plasmon can be many eV wide, and another zero could have counted. Its energy hasn't been tested against measurement."], "values": {"unscreened_plasma_energy_of_free_electrons_eV": 3.0, "least_unscreened_plasma_energy_over_polarisations_eV": 1.96, "polarisation_of_plasmon_and_onset": "in the direction in which the crystal conducts best", "lowest_plasmon_eV": 12.35, "interband_onset_eV": null, "reflectance_percent": {"450 nm": 44, "550 nm": 51, "633 nm": 54, "650 nm": 55}, "permittivity_at_633_nm": {"ε1": -3.1, "ε2": 17}, "interband_ε2": {"0.5 eV": 64, "0.75 eV": 38, "1 eV": 28, "1.25 eV": 21, "1.5 eV": 23, "2 eV": 17, "3 eV": 9.6, "5 eV": 8.7}, "plasmonic_quality_−ε1/ε2_at_633_nm": 0.18, "colour_CIELAB": {"L*": 77, "a*": 0, "b*": 7, "C*": 7}, "sunlight_absorbed_by_an_opaque_piece_percent": 45, "daylight_through_a_10_nm_film_percent": 30, "width_of_hyperbolic_range_eV": 0.0, "absorption_of_a_small_sphere_in_water_um2_per_um3": {"400 to 700 nm": 20, "700 to 1350 nm": 6.4}, "mean_interband_ε2_from_800_to_2500_nm": 32}, "structure": {"cell": {"a": 7.645, "b": 4.111, "c": 8.761, "beta": 92.4}, "sites": [["La", "2m", 0.2427, 0, 0.3816], ["La", "2m", 0.2773, 0, 0.8604], ["Au", "1b", 0, 0.5, 0], ["Au", "2n", 0.0812, 0.5, 0.6453], ["Au", "2n", 0.3654, 0.5, 0.118], ["Ge", "2n", 0.4367, 0.5, 0.6263]], "relaxed_in": "r²SCAN", "starting_structure": "a calculated one from the Alexandria database"}, "ground_state": {"method": "r²SCAN", "program": "dft", "energy_above_hull_meV_per_atom": 98, "magnetic_order": "none"}, "notes_on_the_results": {"notes": ["The free electrons' plasma energy is 3.00 eV (3.7 along b, 3.1 at 20° from c and 2.0 at 23° from a). The plasmon is given for light polarised in the direction in which the crystal conducts best. That polarisation's ε₁ first rises through zero at 1.33 eV, but with an ε₂ of 15 that is too damped to count as a plasmon. The lowest zero that is sharp, or has little loss, is the plasmon at 12.35 eV.", "Up to 8 eV, the mean ε₂ of the transitions between bands has a local peak of 9.0 at 4.6 eV. For light polarised in the direction in which the crystal conducts best, the ε₂ of the transitions between bands is already over 1 at 0.3 eV, the lowest energy that is looked at, so no onset is given. A clear window, in which it stays under 1 just above the plasmon, is looked for only where the plasmon lies under 5 eV.", "At 633 nm, by axis, ε is −7.4 + 21i perpendicular to the ab plane, −1.5 + 11i along b and −0.38 + 20i along a. Depending on the polarisation, the reflectance runs from 47 to 62%, a contrast of 15 points.", "The absorption of a small sphere of it in water has no strong, clear peak between 0.5 and 5 eV, but rises to 53 μm² per μm³ by 5 eV. The sphere's plasmon needs ε₁ near −3.5 and a small ε₂.", "From 2.15 eV to 4.10 eV, ε₁ is negative for one polarisation and positive for another, and that is the widest of several such stretches. But to count as hyperbolic it has to be larger in size than ε₂ in both, and no such range is 0.05 eV wide. Within that stretch it comes nearest at 3.24 eV, where ε is −3.3 + 10i at 44° from c and 3.0 + 7.5i along b."]}, "run_times": {"this_property": ["r²SCAN single point with independent-particle optics (11 atoms, 216 k-points, 211 bands, k·p interpolation between the k-points): 2.2 min on 16 vCPUs (Intel Xeon)."]}}